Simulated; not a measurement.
{"formula": "CaCu2O4", "space_group": "I4_1/a", "property": "barrier to an ion's migration", "of": {"ion": "Ca", "charge": 2, "mechanism": "vacancy", "path": "the easiest"}, "method": {"name": "r²SCAN in a supercell, on paths from nudged elastic bands in the learned potential PET-MAD", "program": "The DFT code, with UPET 0.3.1 and ASE 3.30 for the paths", "known_error": "For doubly charged ions in crystals without moments we have compared only four barriers with measurements, which plain r²SCAN missed by 0.1 to 0.3 eV, three of them too low."}, "notes": ["The barrier is the least energy, above the lowest form of one isolated vacancy, at which the hops that were found join into an endless path. The energy to make the vacancy, its binding to other defects, and zero-point motion are left out.", "The supercell has 56 atoms and repeats every 8.1 Å, with the crystal's lattice held. The vacancy is made by removing Ca²⁺, against a uniform background charge, so no polaron goes with it.", "The potential's own figures and the size corrections come from structures that the learned potential PET-MAD relaxed and DFT didn't. The potential was trained on r²SCAN, and has no notion of charge.", "Each energy has its own size correction, for the strain between the defect and its periodic copies, which the potential finds in a cell of 224 atoms. By a sum over point charges, the charge's interaction with its copies makes the barrier too high by about 0.9 eV divided by the static permittivity, which wasn't calculated.", "The search follows a limited number of forms and hops, and can miss a lower path.", "Fixed settings of the search for hops, unless a run says otherwise: BFGS relaxes the defect's forms to 0.015 eV/Å or for 150 steps, whichever comes first. Each hop is first relaxed halfway along, in up to 5 of the roomiest ways past the atoms in between. Only hops that may bear on a barrier, and a few more, get a band, by one of those ways. Another way gets one only if its middle lies below that band's top, so a lower way can be missed. A band starts with 5 to 9 images between its ends, and has springs of 1 eV/Å² and the improved tangent. FIRE moves it to 0.3 eV/Å or for 25 steps, and then, with its top image climbing and looser limits for the others, to 0.04 eV/Å or for 80 steps. A band that passes a resting place is split there. A top image that hasn't settled is then moved on its own, by BFGS. A hop is given up if its ends relax to other places, if over 0.12 eV/Å is left on its top image, or if an atom jumps over 2.2 Å between images. In a larger cell BFGS relaxes each form and saddle to 0.01 eV/Å or for 110 steps, with a saddle kept from moving along its unstable mode, or along its band if none is found. It counts as lost there if its fastest atom's distance to one of its 4 nearest neighbours changes by over 0.3 Å. Any band still running 120 minutes into the search is stopped, and so is any relaxation at 180 minutes.", "Fixed settings of the denser bands in PET-MAD: up to 12 hops that still have no saddle, and may decide the easiest path or the barrier that was asked for, get such bands from two starts, and keep the lower. Those have 7 to 35 images between their ends, whatever number the run has set, and springs of 5 eV/Å². FIRE moves them whole for up to 250 steps, and only then do their top images climb, by BFGS. They are given up 220 minutes into the search, and in this potential the search's other two limits on time are 180 minutes longer than usual.", "Fixed settings of DFT's correction of a hop: it takes up to 10 quasi-Newton steps, which start from the potential's force constants and move no atom over 0.2 Å. They end once the next is predicted to change the energy by under 0.02 eV, or 0.06 after the last that is allowed, and that change is added. A saddle whose first forces reach 0.15 eV/Å (rms) is also tested by a step off it, if any step is left.", "The remaining notes are on the crystal's structure and ground state.", "In our tests on oxides and fluorides of Cu or Ag that is beyond divalent, the gap in r²SCAN was typically 45 to 65% narrower than HSE06's, which may itself be too wide."], "caution": "The crystal's structure or ground state is in some doubt; see the notes after the results.", "values": {"barrier_eV": 1.75, "path_crosses_the_crystal": "in all three directions", "hops_calculated_in_DFT": [{"between": "two Ca sites", "length_Å": 3.69, "direction": "along ⟨201⟩", "saddle_above_the_lowest_form_eV": 1.75}], "neighbours_of_the_moving_ion": {"at_the_limiting_saddle": "2 O at 2.10 Å, 4 more O at 2.52 to 2.60 Å and 6 Cu at 3.02 to 3.35 Å", "nearest_other_atom_there": "O at 3.22 Å", "nearest_O_there_had_they_not_moved": "1.59 Å", "nearest_O_when_it_is_on_its_lattice_site": "8 at 2.42 to 2.46 Å"}, "size_correction_in_the_barrier_eV": -0.01, "by_the_learned_potential_alone": {"barrier_eV": 1.53, "energies_along_the_limiting_hop_without_size_correction_eV": [0.0, 0.27, 0.85, 1.32, 1.54, 1.3, 0.83, 0.26, 0.0], "limiting_hop_bows_by_Å": 0.1}}, "structure": {"origin_choice": 2, "cell": {"a": 5.706, "c": 9.391}, "sites": [["Ca", "4a", 0, 0.25, 0.125], ["Cu", "8d", 0, 0, 0.5], ["O", "16f", 0.1423, 0.0246, 0.3257]], "relaxed_in": "r²SCAN", "starting_structure": "a calculated one from the Materials Project"}, "ground_state": {"method": "r²SCAN", "program": "dft", "energy_above_hull_meV_per_atom": 0, "magnetic_order": "none"}, "notes_on_the_results": {"notes": ["On the potential's vacancy and saddle, r²SCAN found forces of 0.18 eV/Å (rms). Relaxing them in r²SCAN moved atoms by up to 0.16 Å. That took 1 step for the vacancy and 1 step for the saddle.", "In the supercell the potential has 1.54 eV for the saddle that limits its own easiest path, and on the same structures, with no atom moved, a second potential, PET-OMat, has 1.67 eV.", "The remaining notes are on the crystal's structure and ground state.", "Learned potentials relaxed some other structures of this formula and put them higher, and DFT didn't calculate them, so one may still be lower."]}, "run_times": {"this_property": ["The learned potential PET-MAD, relaxations and nudged elastic bands for a vacancy's hops, then single points of the smaller cell in PET-OMat (55 atoms, at least 1 path, minima and saddles relaxed again with 223 atoms): 61 s on 16 vCPUs (Intel Xeon).", "The learned potential PET-MAD, finite-difference Hessian to precondition DFT's steps, 2 runs (55 atoms): 39 to 40 s each on 4 vCPUs (AMD EPYC).", "r²SCAN single point, 5 runs (55 atoms, 8 k-points, charged cell): 17 to 34 s each on 4 vCPUs (AMD EPYC), summing to 2.2 min.", "Together these used 30 vCPU-minutes."]}}